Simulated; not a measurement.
{"formula": "RbLuFeS3", "space_group": "P2_1/m", "property": "refractive index and optical absorption", "method": {"name": "r²SCAN+rVV10 by independent particles, moved to HSE06's gap, without excitons, local fields, phonons or spin–orbit coupling", "program": "dft", "known_error": "We have no test on magnets, and in our tests on 54 other crystals with direct gaps over 1.2 eV, it missed the refractive index measured below the gap by 3% on average."}, "notes": ["HSE06 can open a false gap in a magnetic chalcogenide, pnictide or intermetallic compound of V, Cr, Fe, Co or Ni that is really a metal, or make a real gap far too wide: in one of our tests three times the measured one.", "The onsets share the error of HSE06's gap. In our tests on 44 magnetic insulators of 3d metals, HSE06 missed the measured gap, mostly an edge of absorption, by 0.7 eV on average, and was usually too wide.", "The remaining notes are on the crystal's structure and ground state.", "r²SCAN's large moments can open a gap in a chalcogenide or pnictide of Fe, Co or Ni that is really a metal, as FeSe is, though a real gap may also be over twice as wide.", "r²SCAN+rVV10 can choose the wrong magnetic order, or give one to a crystal that really has none.", "r²SCAN puts the magnetic metals Cr, Fe and Co too low in energy beside many of their compounds, so this crystal's energy above the hull may be too high."], "caution": "Some of these results are doubtful; see the notes after them.", "structure": {"cell": {"a": 8.944, "b": 3.865, "c": 9.292, "beta": 109.95}, "sites": [["Rb", "2e", 0.2091, 0.25, 0.2358], ["Lu", "2e", 0.6651, 0.25, 0.1425], ["Fe", "2e", 0.0739, 0.25, 0.5937], ["S", "2e", 0.123, 0.25, 0.8517], ["S", "2e", 0.5323, 0.25, 0.8428], ["S", "2e", 0.8027, 0.25, 0.4602]], "relaxed_in": "r²SCAN+rVV10", "starting_structure": "a calculated one from the Open Quantum Materials Database"}, "values": {"refractive_index_at_long_wavelengths": 2.31, "electronic_permittivity": 5.35, "refractive_index_at_589_nm": 1.65, "refractive_index_at_589_nm_by_polarisation": {"at 16° from b": 0.06, "at 31° from a": 2.08, "at 52° from c": 2.66}, "birefringence_at_long_wavelengths": 0.564, "birefringence_at_589_nm": 2.602, "abbe_number": null, "onset_of_direct_absorption_at_1_per_μm_eV": 1.91, "onset_above_band_gap_eV": 0.0, "onset_of_direct_absorption_at_10_per_μm_eV": 1.91, "direct_absorption_at_589_nm_per_μm": 1.4, "efficiency_of_an_ideal_solar_cell_0.5_μm_thick_by_direct_absorption_percent": 22.7}, "ground_state": {"method": "r²SCAN+rVV10", "program": "dft", "energy_above_hull_meV_per_atom": 19, "magnetic_order": "antiferromagnetic"}, "notes_on_the_results": {"notes": ["Every transition is moved up by 1.68 eV, which makes the least direct gap 1.91 eV, as in HSE06. That is also its band gap.", "The transition across r²SCAN+rVV10's least direct gap is weak: its Kane energy 2|p|²/m is 0.05 eV, as a mean over polarisations. No transition at that point up to 3.0 eV higher has a mean Kane energy of 1 eV. But absorption is strong just above that gap, so the transition across the least direct gap doesn't describe the edge.", "Some polarisation reaches 1 per μm at 1.91 eV, and at 2.35 eV all of them do, a spread of 0.43 eV. The first polarisation lies at 12° from b and the last at 35° from c, 87° apart. In between, the strongest absorption falls back to 1.1 per μm, at 2.22 eV.", "Up to 9 eV, the mean ε₂, smoothed by 0.1 eV, has peaks of 1.5 at 2.4 eV, 1.1 at 2.9 eV, 3.1 at 3.8 eV and 4.1 at 6.0 eV.", "Light of 589 nm lies above the direct gap, so the index there is the real part of a complex one, which we haven't tested and which can change fast with the wavelength. The mean index doesn't rise from 656 nm to 486, where it is 3.87 and 2.19, so it has no Abbe number.", "Sunlight (AM1.5G) offers 16.6 mA/cm² above the band gap of 1.91 eV, of which a film 500 nm thick on a mirror, with no reflection at its front, absorbs 15.3. With only the radiative loss of a perfect absorber with that gap, a film's efficiency would be 22.7%. That is as uncertain as the absorption near the edge.", "The shift exceeds the gap that it corrects, so the strength of the absorption near the edge is uncertain. Where that absorption is strong, the index is uncertain too, even at long wavelengths. In a magnet one shift for all transitions is crude, and those within an ion's own shell, which colour many such crystals, are missing. Its magnetic order, with its orbitals, has less symmetry than the given structure, and so adds to any difference between polarisations. Domains, or warmth, would average that part out.", "The remaining notes are on the crystal's structure and ground state.", "In its magnetic order, a distortion strains the crystal by up to 0.6% and shifts atoms by up to 0.08 Å, which is averaged out in the structure that is given."]}, "run_times": {"this_property": ["HSE06 single point with band energies, 2 runs (48 atoms, 6 k-points, bands at 3 k-points, spin-polarised): 3.7 to 4.8 min each on 32 vCPUs (Intel Xeon).", "PBEsol+U single point, 2 runs (48 atoms, 4 k-points, spin-polarised): 19 to 22 s each on 16 vCPUs (Intel Xeon).", "PBEsol+U search for the lowest filling of the orbitals (48 atoms, 4 k-points, spin-polarised, light settings): 6.4 min on 16 vCPUs (Intel Xeon).", "r²SCAN+rVV10 single point with independent-particle optics (48 atoms, 36 k-points, 570 bands, k·p interpolation between the k-points, spin-polarised): 10 min on 16 vCPUs (Intel Xeon).", "r²SCAN+rVV10 single point with independent-particle optics (48 atoms, 36 k-points, 1 k-point for the optics, 139 empty bands, spin-polarised): 13 min on 16 vCPUs (Intel Xeon).", "Together these used 13 vCPU-hours."]}}